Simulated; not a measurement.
{"formula": "Sr2Pd4ZnGe3", "space_group": "P-4m2", "property": "plasma frequency and Fermi velocity", "method": {"name": "r²SCAN", "program": "The DFT code and BoltzTraP2 26.3.1", "known_error": "In our tests on 28 metals, its plasma frequencies missed the measured ones by 13% in the median and were mostly too high, most of all in the magnets Fe and FeSn, at 1.7 and 2.6 times the measured."}, "notes": ["BoltzTraP2 interpolated the bands from 1680 irreducible k-points. The sums over the Fermi surface are at 300 K, without spin–orbit coupling. The plasma frequency is Drude's, unscreened. All electrons are taken to have one mean free path λ, which isn't calculated. Correlations that make electrons heavier are left out."], "values": {"plasma_frequency_eV": 4.65, "rms_fermi_velocity_1e5_m_per_s": 5.64, "resistivity_times_mean_free_path_1e-16_ohm_m2": 13.8, "lowest_plasma_frequency_eV": 3.73, "highest_plasma_frequency_eV": 5.05, "resistivity_times_mean_free_path_along_best_axis_1e-16_ohm_m2": 11.4, "resistivity_times_mean_free_path_along_worst_axis_1e-16_ohm_m2": 24.0}, "structure": {"cell": {"a": 4.418, "c": 10.091}, "sites": [["Sr", "2g", 0, 0.5, 0.251], ["Pd", "1a", 0, 0, 0], ["Pd", "1b", 0.5, 0.5, 0], ["Pd", "2g", 0, 0.5, 0.6267], ["Zn", "1c", 0.5, 0.5, 0.5], ["Ge", "1d", 0, 0, 0.5], ["Ge", "2g", 0, 0.5, 0.8767]], "relaxed_in": "r²SCAN", "starting_structure": "a calculated one from the Alexandria database"}, "ground_state": {"method": "r²SCAN", "program": "dft", "energy_above_hull_meV_per_atom": 20, "magnetic_order": "none"}, "notes_on_the_results": {"notes": ["The plasma frequency is 5.05 eV in the ab plane and 3.73 along c, with a root mean square of 4.65. On their own k-mesh, these sums have 0.51 states per eV and atom at the Fermi level.", "The resistivity times λ is 11.4 × 10⁻¹⁶ Ω m² in the ab plane and 24.0 along c, with a harmonic mean of 13.8."]}, "run_times": {"this_property": ["r²SCAN single point with band energies (10 atoms, 256 k-points, bands at 50 k-points): 32 s on 4 vCPUs (AMD EPYC).", "r²SCAN single point with band energies, 9 runs (10 atoms, 256 k-points): from 16 s (bands at 115 k-points) to 40 s (bands at 320 k-points) on 16 vCPUs (AMD EPYC), summing to 4.8 min.", "BoltzTraP2, band interpolation and Boltzmann transport, 5 runs (10 atoms, 8 bands): from 5 s (50 irreducible k-points) to 23 s (1,680 irreducible k-points) on 4 vCPUs (Intel Xeon), summing to 49 s.", "Together these used 83 vCPU-minutes."]}}